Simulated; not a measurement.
{"material": "amorphous Al₅₂Zr₂₀Si₁₉Mg₉ oxide", "nominal_atomic_percent": {"Al": 19.62, "Mg": 3.4, "O": 62.26, "Si": 7.17, "Zr": 7.55}, "how_its_cells_were_made": "The learned potential PET-MAD-S 1.6 cooled 6 melts of about 102 atoms (starting temperature 3000 to 3500 K) at 66 to 77 K/ps, with its pressure corrected to DFT's, to 45% of their starting temperature, and then to 300 K in a few ps. VASP, in r²SCAN+rVV10 without spin, then relaxed each glass's atoms and volume at 0 K. Springs kept the hot anions from pairing. So fast a quench leaves more disorder than a real glass has, and the composition may really crystallise or unmix.", "cell": "Number 2 of 6. One cell's values scatter about the glass's.", "atoms_in_the_cell": {"Al": 20, "Mg": 4, "O": 62, "Si": 7, "Zr": 7}, "structure": {"method": "A learned potential's quench, last relaxed in r²SCAN+rVV10 by our DFT code.", "cubic_cell_side_angstrom": 10.628, "positions_angstrom": {"Al": [[1.08, 9.7, 7.53], [6.09, 0.31, 6.7], [7.56, 3.11, 3.0], [3.4, 7.44, 3.3], [0.54, 9.21, 4.34], [4.81, 4.49, 3.37], [9.31, 6.09, 6.13], [5.25, 2.49, 8.7], [9.17, 0.11, 0.54], [6.09, 7.93, 1.44], [3.37, 8.12, 0.35], [9.9, 3.19, 5.51], [0.21, 2.69, 10.53], [7.01, 7.89, 7.19], [10.24, 2.06, 8.01], [8.62, 7.98, 9.96], [1.97, 5.21, 10.35], [4.73, 10.26, 3.97], [3.94, 5.92, 5.79], [6.98, 0.27, 2.16]], "Mg": [[7.57, 2.73, 0.09], [9.77, 4.99, 9.27], [2.2, 3.86, 7.37], [0.7, 8.1, 10.53]], "O": [[8.76, 0.16, 2.28], [0.73, 2.87, 4.41], [1.53, 2.37, 2.18], [6.03, 7.87, 5.53], [4.14, 6.03, 4.02], [8.37, 7.53, 6.04], [9.7, 6.67, 10.41], [1.14, 2.0, 9.15], [3.64, 7.51, 6.59], [2.14, 9.33, 0.74], [6.42, 4.04, 3.97], [2.2, 6.82, 0.3], [8.35, 3.94, 1.67], [9.94, 6.24, 2.57], [7.74, 8.74, 8.67], [4.02, 0.41, 2.63], [7.72, 0.69, 10.38], [10.12, 6.09, 7.66], [1.51, 5.0, 3.08], [5.78, 0.86, 8.41], [2.36, 5.31, 6.09], [8.68, 4.51, 5.8], [5.52, 2.91, 10.4], [7.75, 10.24, 6.22], [1.14, 8.3, 8.57], [5.2, 5.38, 9.77], [3.25, 1.02, 10.34], [4.68, 10.38, 5.75], [0.46, 4.37, 0.08], [8.91, 2.54, 4.02], [6.35, 9.64, 1.09], [1.13, 10.44, 3.16], [1.6, 7.58, 3.45], [6.47, 3.68, 8.17], [3.54, 2.54, 8.2], [7.82, 4.85, 9.98], [6.46, 10.04, 3.66], [10.51, 1.25, 0.86], [4.69, 8.66, 10.0], [9.68, 9.21, 10.61], [0.11, 6.21, 5.1], [9.42, 2.78, 9.42], [6.7, 1.94, 2.1], [3.18, 4.09, 0.27], [10.22, 0.18, 7.58], [6.15, 1.91, 6.0], [7.23, 7.32, 0.24], [7.18, 7.23, 2.72], [3.47, 3.38, 3.69], [2.4, 0.14, 7.87], [9.61, 8.56, 3.87], [3.93, 8.72, 4.35], [5.63, 9.12, 7.47], [5.3, 4.78, 1.71], [1.06, 8.81, 6.0], [8.93, 1.98, 6.62], [10.1, 0.23, 4.97], [1.91, 5.39, 8.61], [5.07, 4.74, 6.23], [0.38, 3.24, 6.95], [6.91, 6.25, 7.86], [4.34, 7.72, 1.82]], "Si": [[0.59, 6.26, 3.54], [9.17, 0.39, 6.28], [4.66, 8.68, 6.04], [2.64, 1.33, 8.9], [4.75, 4.27, 0.3], [6.6, 5.16, 8.97], [1.9, 3.45, 3.39]], "Zr": [[1.36, 6.76, 7.17], [8.45, 5.91, 1.33], [7.74, 8.45, 4.26], [6.7, 3.73, 6.02], [10.37, 1.31, 3.1], [2.47, 0.49, 1.53], [6.19, 9.85, 9.59]]}}, "density": {"method": "The volume that VASP's r²SCAN+rVV10 gave after the learned potential's quench.", "known_error": "It was 4% from the measured density (root mean square) in 45 oxide glasses and dense films.", "g_per_cm3": 3.41}, "thermal_conductivity": {"method": "Calculated by the harmonic theory of Allen and Feldman, in r²SCAN+rVV10 without spin, by our plane-wave PAW DFT code. That relaxed the cell's atoms again at its volume, to 0.003 eV/Å, and found its force constants by perturbation theory, at 500 eV and Γ. They were interpolated to 4×4×4 wavevectors, with the long-ranged forces of the Born charges. A mode's diffusivity sums its couplings to the others by the heat flux, and we gave that sum's delta function a Gaussian's standard deviation of 1.4 meV, which is four spacings of the lower half of the modes. The modes have Bose–Einstein statistics, and the structure is frozen at every temperature. Anharmonicity, the long free paths of sound waves, any electrons' heat and a film's interfaces are left out.", "known_error": "It usually reads low, and it failed its check on films. For about 55 bulk oxide glasses at room temperature, it gave a median 0.8 of the measured value, and 0.65 to 1.1 for eight in ten. About a quarter of those were measured as diffusivities, which we multiplied by our own heat capacities. For 19 oxide and nitride films the median was 0.8 too, but that range was 0.5 to 1.6, and it predicted the changes between one laboratory's films no better than assuming none. In–Zn and In–Ga–Zn oxides read 0.45 to 0.75, and no oxide of Hf or Zr could be checked. Other temperatures are nearly unchecked, and the cold values can be much lower still, as Si₃N₄'s was at 100 K.", "at_300_k_w_per_m_k": 1.06, "along_x_y_and_z_at_300_k_w_per_m_k": [1.04, 1.06, 1.07], "by_temperature_w_per_m_k": {"100 K": 0.468, "150 K": 0.691, "200 K": 0.854, "250 K": 0.972, "300 K": 1.06, "400 K": 1.17, "500 K": 1.24, "600 K": 1.28}}, "dielectric_response": {"method": "Perturbation theory in r²SCAN+rVV10 by our DFT code, on a shifted 2×2×2 mesh, with the ions' part from the harmonic modes at Γ. One soft mode can dominate that part in a cell.", "known_error": "These weren't themselves checked against measurements. In 356 oxide cells both constants were a median 2% above those of a method in VASP, whose static constant erred by about 25% against measured oxides. That one was 1.6 to 1.8 times too high for five of nine films with much La or Zr, and only 0.4 to 0.6 of the four highest measured constants, those of Nb₂O₅, SrTa₂O₆, LaLuO₃ and a bismuth borate.", "electronic_dielectric_constant": 2.99, "static_dielectric_constant": 9.18, "mean_born_charges_e": {"Al": 2.77, "Mg": 2.09, "O": -1.91, "Si": 3.31, "Zr": 4.49}}, "run_times": ["r²SCAN+rVV10 relaxation, perturbation theory with a field and Allen–Feldman sums in our DFT code (100 atoms): 366 s on 16 vCPUs (AMD EPYC)."]}